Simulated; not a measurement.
{"step": "a step that breaks Si165–H293, Si212–H293 and N294–H297 and forms Si165–H297, Si212–H297 and H293–N294, which the search gave in place of Si–H + NH₃ → Si–NH₂ + H₂", "site": "a dangling bond on Si, backed by three N", "place": "5.1 Å into the amorphous Si₃N₄ from interface 2, the N face, (000-1), of GaN under Si₃N₄", "stack": "Si₃N₄ on the polar faces of GaN", "model": "The clean cell has 292 atoms and is 11.5 × 11.5 Å in the plane. It repeats 12 Å of GaN and 11 Å of amorphous Si₃N₄, with no vacuum. In the plane the GaN has r²SCAN's lattice constant (a = 3.184 Å). The film is one small network of about 3.0 g/cm³, which stands in for the glass. 10% of its atoms are H, which its band edges and permittivity leave out. Interface 1 has 13 Ga–N bonds to the film. Interface 2 has seven N–Si bonds to the film, with three threefold N atoms left unbonded to it. Both faces' bonding was chosen by counting electrons, to fill every bond and to offset the crystal's polarisation. In r²SCAN the highest filled level, which lies mostly on N in the film, is 0.4 eV over the channel's valence edge. The cell has one twofold N atom, five fourfold N atoms and one fivefold Si atom. The cell is one of 48 networks that were annealed by switching bonds under a model of springs, with 21 H atoms on chosen sorts of site. The learned potential PET-MAD relaxed the lowest, and r²SCAN chose among eight for a low energy, a clean gap, a small field in the channel and a usual density. The cell was aged until 47 anneals and pushes with PET-MAD proposed nothing that r²SCAN put 0.01 eV lower. r²SCAN then relaxed its atoms and its period. A real interface has many local structures, and this is only one.", "method": "Plane-wave PAW DFT in our DFT code, with waves that fade out about a cutoff of 510 eV and end at 561, the one k-point (¼, ¼, ¼) and 0.01 eV of Gaussian smearing. A model of springs sketched routes for this step, with its possible partners and the sides from which they meet. PET-MAD and another learned potential followed those, and proposed 4 routes. The meta-GGA r²SCAN took a single point at each one's top, and relaxed the ends of each, with all atoms free in a fixed lattice. It ran a climbing-image nudged elastic band of five inner images on 3 of them, and the one with about the lowest top is given, with a preference for the named bonds and for low ends. The screened hybrid HSE06 then relaxed that route's ends and band again. The values in the double range-separated hybrid HISS are single points on HSE06's structures. The values in r²SCAN+rVV10 and the GGA RPBE are single points on r²SCAN's structures. The periodic images of each stage's fitted dipole are removed by this study's own model of layered dielectrics. Every functional's start, top and end were solved with a search for lower electronic states. This is one step at one site of one model, and another mechanism can be lower. The energies have no vibrations, tunnelling or temperature.", "known_errors": "Against 10 measured activation energies of H₂'s reaction with dangling bonds and of the H's loss, with zero-point terms, HSE06 was 0.35 eV off on average (16% of their size). That missed our marks, but beat predicting no change between like cases. The others' mean misses were: HISS 0.36 eV (17%), r²SCAN 0.39 eV (18%). At the Si and Ge of a channel, its barriers counted from H₂ in the gas were on average 0.33 eV too low (21%), and its energies to free an H atom 0.48 eV too high (18%). Some of the measured barriers count from H₂ dissolved in the oxide, which could move that first error by 0.1 eV (6%) either way. Those are all in Si, SiGe, SiC or SiO₂, and no other material's, passivant's or step's energy was checked. In 162 cases drawn at random, a wider search from another seed found a top over 0.1 eV lower in r²SCAN for 11, by up to 1.05 eV (65% of its barrier). In 124 cases, VASP's r²SCAN barrier on the same structures differed by 0.01 eV on average (0.9%).", "notes": ["The path was begun for the named step, so a more direct one between these ends can be much lower.", "In HSE06 and r²SCAN the step between the relaxed ends differs from its name, as Si212–H293 also breaks, Si165–H297 also forms, Si212–H297 also forms, H293–N294 also forms, Si165–N294 is bonded at both ends and H293–H297 is parted at both ends."], "conventions": "The reaction energy is the end's less the start's. Each is this route's own local minimum, with the reactants or the products side by side, and their lowest form can lie well under it. Atoms keep their numbers in the clean stack, but for added ones and the site's own H, which follow those, and z runs across the layers. Each near atom is given in one periodic image, so a bond may cross the cell's edge. An IAO charge is an atom's charge in our DFT code's intrinsic atomic orbitals.", "bonds_in_HSE06": {"broken": ["Si165–H293", "Si212–H293", "N294–H297"], "formed": ["Si165–H297", "Si212–H297", "H293–N294"]}, "barrier_eV": {"HSE06": 1.87, "HISS": 1.81, "r²SCAN": 1.86, "r²SCAN+rVV10": 1.87, "RPBE": 1.96}, "reverse_barrier_eV": {"HSE06": 1.87, "HISS": 1.81, "r²SCAN": 1.86, "r²SCAN+rVV10": 1.87, "RPBE": 1.96}, "reaction_energy_eV": {"HSE06": 0.0, "HISS": 0.0, "r²SCAN": 0.0, "r²SCAN+rVV10": 0.0, "RPBE": 0.0}, "eV over the neutral passivated site alone and NH₃ in the gas": {"start": {"HSE06": 0.71, "HISS": 0.72, "r²SCAN": 0.55, "r²SCAN+rVV10": 0.24, "RPBE": 1.37}, "top": {"HSE06": 2.58, "HISS": 2.53, "r²SCAN": 2.41, "r²SCAN+rVV10": 2.11, "RPBE": 3.33}, "end": {"HSE06": 0.71, "HISS": 0.72, "r²SCAN": 0.55, "r²SCAN+rVV10": 0.24, "RPBE": 1.37}}, "agreement_of_the_functionals": {"spread_of_the_barrier": "0.15 eV, or 8% of HSE06's barrier", "all_give_the_reaction_energy_one_sign": true}, "paths": {"HSE06": {"distance_along_it_angstrom": [0.0, 2.04, 3.7, 5.54, 7.29, 8.8, 10.54], "uncorrected_energy_eV": [0.0, 0.17, 0.27, 1.87, 1.6, 0.38, 0.0], "lengths_angstrom": {"Si165–H293": [1.61, 1.61, 2.09, 2.6, 2.11, 2.38, 2.39], "Si165–N294": [1.9, 1.93, 1.84, 1.69, 1.7, 1.85, 1.9], "Si165–H297": [2.39, 2.56, 2.5, 2.15, 2.54, 2.01, 1.61], "Si212–H293": [1.72, 1.7, 1.52, 1.83, 2.19, 3.31, 4.23], "Si212–H297": [4.23, 3.78, 3.3, 1.94, 1.73, 1.53, 1.72], "H293–N294": [2.16, 2.15, 2.12, 2.27, 1.65, 1.01, 1.02], "H293–H297": [2.62, 2.08, 1.91, 0.75, 0.77, 1.81, 2.62], "N294–H297": [1.02, 1.03, 1.03, 1.77, 2.28, 2.08, 2.16]}}, "r²SCAN": {"distance_along_it_angstrom": [0.0, 2.11, 3.79, 5.61, 7.22, 8.66, 10.4], "uncorrected_energy_eV": [0.0, 0.15, 0.3, 1.86, 1.59, 0.39, 0.0], "lengths_angstrom": {"Si165–H293": [1.61, 1.61, 2.11, 2.59, 2.15, 2.37, 2.39], "Si165–N294": [1.9, 1.93, 1.84, 1.69, 1.71, 1.85, 1.9], "Si165–H297": [2.39, 2.56, 2.5, 2.15, 2.48, 2.05, 1.61], "Si212–H293": [1.7, 1.69, 1.51, 1.83, 2.2, 3.26, 4.19], "Si212–H297": [4.19, 3.76, 3.27, 1.93, 1.75, 1.51, 1.7], "H293–N294": [2.16, 2.15, 2.11, 2.27, 1.7, 1.02, 1.02], "H293–H297": [2.59, 2.08, 1.89, 0.75, 0.76, 1.78, 2.59], "N294–H297": [1.02, 1.03, 1.03, 1.79, 2.27, 2.08, 2.16]}}}, "hydrogen's_vibrations_in_r²SCAN": {"moving_atoms_with_all_others_held": ["H293", "H297"], "harmonic_modes_per_cm": {"start": [968, 1121, 1275, 1595, 1695, 3198], "top": [616, 656, 850, 1057, 1126, 4133], "end": [968, 1121, 1273, 1594, 1695, 3201]}, "note": "The top's unstable mode needs atoms that are held here, so it isn't among these, and the top's zero-point term keeps a mode too many.", "zero_point_energy_to_add_eV": {"barrier": {"H": -0.088, "D": -0.062}, "reverse_barrier": {"H": -0.088, "D": -0.062}, "reaction_energy": {"H": 0.0, "D": 0.0}}}, "rates": {"about": "Estimates as (kT/h) exp(−barrier/kT), with any zero-point term above, and with no entropy or tunnelling. They are for atoms that already lie as at that end, so the supply of a reactant isn't in them. A barrier under 0.15 eV has none, nor has a path with no top between its ends, or an end that is held or that lies over a dip. The isotope ratio is from the harmonic partition functions of the modes above. An error of 0.1 eV is a factor of 18 at 125 °C, and of 6 at 400 °C.", "forward at 125 °C": {"log10_per_second": {"HSE06": -9.6, "HISS": -8.9, "r²SCAN": -9.5, "r²SCAN+rVV10": -9.6, "RPBE": -10.8}, "spread_in_decades": 1.9, "rate_over_that_with_D_for_every_moving_H": 1.7}, "forward at 400 °C": {"log10_per_second": {"HSE06": -0.2, "HISS": 0.3, "r²SCAN": -0.1, "r²SCAN+rVV10": -0.2, "RPBE": -0.9}, "spread_in_decades": 1.2, "rate_over_that_with_D_for_every_moving_H": 1.2}, "reverse at 125 °C": {"log10_per_second": {"HSE06": -9.6, "HISS": -8.9, "r²SCAN": -9.5, "r²SCAN+rVV10": -9.6, "RPBE": -10.8}, "spread_in_decades": 1.9, "rate_over_that_with_D_for_every_moving_H": 1.7}, "reverse at 400 °C": {"log10_per_second": {"HSE06": -0.2, "HISS": 0.3, "r²SCAN": -0.1, "r²SCAN+rVV10": -0.2, "RPBE": -0.9}, "spread_in_decades": 1.2, "rate_over_that_with_D_for_every_moving_H": 1.2}}, "electrons_in_HSE06": {"gap of GaN, eV": 3.21, "start": {"iao_charges": {"H293": -0.23, "N294": -0.72, "H295": 0.32, "H296": 0.31, "H297": 0.31, "Si165": 1.37}}, "top": {"iao_charges": {"H293": 0.0, "N294": -0.94, "H295": 0.31, "H296": 0.29, "H297": 0.08, "Si165": 1.46}}, "end": {"iao_charges": {"H293": 0.31, "N294": -0.72, "H295": 0.31, "H296": 0.32, "H297": -0.23, "Si165": 1.37}}}, "ends_in_HSE06": {"start": [{"atom": "H293", "bonds_angstrom": {"Si165": 1.612, "Si212": 1.718}, "bond_angles_degrees": [99.7]}, {"atom": "N294", "bonds_angstrom": {"H295": 1.021, "H297": 1.023, "H296": 1.029, "Si165": 1.9}, "bond_angles_degrees": [104.6, 106.0, 106.6, 108.5, 113.3, 116.9]}, {"atom": "H295", "bonds_angstrom": {"N294": 1.021}}, {"atom": "H296", "bonds_angstrom": {"N294": 1.029}}, {"atom": "H297", "bonds_angstrom": {"N294": 1.023}}, {"atom": "Si165", "bonds_angstrom": {"H293": 1.612, "N287": 1.723, "N257": 1.751, "N252": 1.796, "N294": 1.9}}], "end": [{"atom": "H293", "bonds_angstrom": {"N294": 1.023}}, {"atom": "N294", "bonds_angstrom": {"H296": 1.021, "H293": 1.023, "H295": 1.029, "Si165": 1.9}, "bond_angles_degrees": [104.5, 106.1, 106.6, 108.5, 113.2, 117.0]}, {"atom": "H295", "bonds_angstrom": {"N294": 1.029}}, {"atom": "H296", "bonds_angstrom": {"N294": 1.021}}, {"atom": "H297", "bonds_angstrom": {"Si165": 1.612, "Si212": 1.718}, "bond_angles_degrees": [99.7]}, {"atom": "Si165", "bonds_angstrom": {"H297": 1.612, "N287": 1.723, "N257": 1.751, "N252": 1.796, "N294": 1.9}}]}, "near_atoms_in_HSE06_angstrom": {"start": {"H297": [0.23, -2.72, -0.34], "H293": [0.11, -0.21, 0.41], "N294": [0.75, -1.93, -0.73], "H296": [1.47, -2.37, -1.32], "Si212": [0.21, 1.06, 1.56], "N247": [0.8, 1.89, 0.07], "Si165": [1.48, -0.99, 0.75], "N284": [-0.64, 0.67, -2.13], "N252": [1.21, -0.12, 2.3], "Si202": [0.69, 1.67, -1.62], "N239": [-2.34, -0.27, 0.03], "Si213": [-1.98, 0.96, -1.16], "H295": [0.11, -1.42, -1.33], "N271": [-1.43, 0.96, 2.18], "Si227": [-2.07, -0.66, 1.76], "N273": [-0.91, -2.06, 2.1], "N287": [2.98, -0.5, 0.06], "N236": [-1.73, -2.15, -1.99], "N257": [2.05, -2.51, 1.41], "Si189": [0.79, -2.9, 2.46], "H170": [3.03, -1.7, -1.84], "Si191": [-1.9, -3.65, -1.1], "Si233": [4.18, -0.44, 1.33], "N169": [2.92, -2.58, -2.33], "N177": [-0.69, -4.57, -0.35], "H178": [0.02, -4.92, -1.01], "Si208": [2.83, -2.38, -4.01]}, "top, those over 0.1 Å from the start": {"H297": [0.0, 0.0, 0.0], "H293": [-0.64, -0.01, 0.4], "N294": [0.76, -1.46, -0.65], "H296": [-0.22, -1.59, -0.82], "Si165": [1.69, -1.12, 0.72], "N252": [1.17, -0.15, 2.09], "N239": [-2.45, -0.25, 0.05], "H295": [1.27, -2.02, -1.32], "N287": [3.14, -0.57, 0.04], "N257": [2.16, -2.57, 1.48], "H170": [2.97, -1.75, -1.77], "Si233": [4.28, -0.45, 1.33]}, "end, those over 0.1 Å from the start": {"H297": [0.1, -0.21, 0.42], "H293": [0.22, -2.71, -0.34], "H296": [0.1, -1.41, -1.33], "H295": [1.47, -2.36, -1.32]}}, "other_routes_in_r²SCAN": ["Its top lies 1.16 eV over the given one's, and in it Si212–H293 also breaks and Si165–N294 doesn't change as named.", "Its top lies 0.26 eV over the given one's, and in it Si212–H293 also breaks and Si165–N294 doesn't change as named."], "run_times": ["r²SCAN relaxation in our DFT code (292 atoms): 60 s on 16 vCPUs (AMD EPYC).", "r²SCAN single point with a search for lower states in our DFT code, 4 runs (292 to 296 atoms): 124 to 312 s each on 16 vCPUs (AMD EPYC, Intel Xeon).", "sketches of the reaction's routes from a model of springs: 6 s on 2 vCPUs (AMD EPYC).", "searches for saddles and their ends with a learned potential, and not DFT (296 atoms): 136 s on one shared H100.", "r²SCAN single point in our DFT code, 4 runs (296 atoms): 52 to 257 s each on 16 vCPUs (AMD EPYC, Intel Xeon).", "r²SCAN relaxation of a reaction's end in our DFT code, 8 runs (296 atoms): 81 to 1,299 s each on 16 vCPUs (AMD EPYC, Intel Xeon).", "search of the reaction's routes with the learned potential PET-MAD (296 atoms): 1,702 s on 16 vCPUs (AMD EPYC).", "r²SCAN elastic band in our DFT code, 3 runs (296 atoms): 91 to 290 s each on one H100.", "HSE06 relaxation in our DFT code (292 atoms): 520 s on 16 vCPUs (AMD EPYC).", "HSE06 single point with a search for lower states in our DFT code (292 atoms): 599 s on 32 vCPUs (AMD EPYC).", "HSE06 relaxation of a reaction's end in our DFT code, 2 runs (296 atoms): 19 to 20 s each on one H100.", "HSE06 elastic band in our DFT code (296 atoms): 162 s on one H100.", "HSE06 single point with a search for lower states in our DFT code, 3 runs (296 atoms): 41 to 53 s each on one H100.", "HISS single point with a search for lower states in our DFT code, 3 runs (296 atoms): 78 to 108 s each on one H100.", "HISS single point with a search for lower states in our DFT code (292 atoms): 620 s on 32 vCPUs (AMD EPYC).", "RPBE single point with a search for lower states in our DFT code, 4 runs (292 to 296 atoms): 108 to 428 s each on 16 vCPUs (AMD EPYC, Intel Xeon).", "r²SCAN+rVV10 single point with a search for lower states in our DFT code, 4 runs (292 to 296 atoms): 140 to 205 s each on 16 vCPUs (AMD EPYC, Intel Xeon).", "r²SCAN displacements of hydrogen in our DFT code, 3 runs (296 atoms): 362 to 940 s each on 16 vCPUs (AMD EPYC, Intel Xeon)."]}